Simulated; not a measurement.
{"formula": "Cs3Tm11Te18", "space_group": "C2/m", "property": "Bader charges", "method": {"name": "r²SCAN+rVV10, with Bader's analysis of the density", "program": "our DFT code", "known_error": "In our tests on ten compounds of lanthanides with 4f in the core, our DFT code's charge on the lanthanide was 0.03 to 0.08 e higher than VASP's, and no other element's differed by more."}, "notes": ["Sites are numbered by element in the order of the structure's list, and are given only where an element's atoms differ by 0.05 e or more.", "A Bader charge is not an oxidation state: in a salt it's usually smaller, and in an alloy it also counts how the atoms share the space.", "Our own script averages the atoms' charges, and gives any maximum of the density on a bond between two like atoms of a non-metal or metalloid to those atoms.", "The values leave out spin–orbit coupling.", "The remaining notes are on the crystal's structure and ground state.", "Tm is calculated as trivalent, with its 4f electrons held in the core, so their moment and levels are left out. Its PAW file is pslibrary's, regenerated with an added f projector that was set by agreement with VASP.", "Tm's empty 4f level may really lie below the conduction band, and narrow the gap.", "Without spin–orbit coupling, a narrow gap in r²SCAN+rVV10 of a compound of Sb, Te, Hg or Tl can be too wide as well as too narrow.", "With spin–orbit coupling a gap in r²SCAN+rVV10 is usually too narrow, so it needn't be nearer the real one than the gap without.", "The ground state's values with spin–orbit coupling are our DFT code's without it, plus the changes that VASP finds in r²SCAN, since our DFT code can't add it with our PAW files that hold 4f electrons in the core."], "caution": "The crystal's structure or ground state is in some doubt; see the notes after the results.", "values": {"mean_charges_e": {"Cs": 0.8, "Tm": 1.79, "Te": -1.22}, "charges_of_unlike_sites_e": {"Te1": -1.21, "Te2": -1.22, "Te3": -1.18, "Te4": -1.27, "Te5": -1.23, "Te6": -1.26, "Te7": -1.19, "Te8": -1.2, "Te9": -1.26}, "mean_basin_volumes_Å3": {"Cs": 41.1, "Tm": 16.5, "Te": 46.0}}, "structure": {"cell": {"a": 26.596, "b": 4.321, "c": 20.099, "beta": 100.41}, "sites": [["Cs", "2a", 0, 0, 0], ["Cs", "4i", 0.3032, 0, 0.4094], ["Tm", "2d", 0, 0.5, 0.5], ["Tm", "4i", 0.0327, 0, 0.7596], ["Tm", "4i", 0.0929, 0, 0.3732], ["Tm", "4i", 0.2034, 0, 0.0714], ["Tm", "4i", 0.338, 0, 0.1824], ["Tm", "4i", 0.3463, 0, 0.775], ["Te", "4i", 0.0755, 0, 0.2182], ["Te", "4i", 0.0807, 0, 0.5167], ["Te", "4i", 0.1336, 0, 0.7169], ["Te", "4i", 0.2088, 0, 0.9221], ["Te", "4i", 0.2324, 0, 0.2236], ["Te", "4i", 0.3274, 0, 0.6195], ["Te", "4i", 0.3721, 0, 0.9303], ["Te", "4i", 0.4385, 0, 0.1379], ["Te", "4i", 0.4946, 0, 0.6502]], "relaxed_in": "r²SCAN+rVV10", "starting_structure": "a calculated one from the Materials Project"}, "ground_state": {"method": "r²SCAN+rVV10", "program": "our DFT code", "energy_above_hull_meV_per_atom": 0, "magnetic_order_without_4f_moments": "none"}, "notes_on_the_results": {"notes": ["The remaining notes are on the crystal's structure and ground state.", "The ground state's band edges weren't searched for again with spin–orbit coupling, so its gap with that may be too wide."]}, "run_times": {"this_property": ["Our DFT code, r²SCAN+rVV10 single point with Bader charges (32 atoms, 40 k-points): 62 s on 16 vCPUs (AMD EPYC)."]}}